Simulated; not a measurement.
{"property": "core-level binding energies and their shifts (XPS)", "surface": "bare W(110)", "species": "What this step leaves on the surface.", "step": "Dissociative adsorption, on bare W(110): SiCl₄ dissociates at its bond to Cl", "equation": "SiCl₄ → SiCl₃* + Cl*", "notation": "A star marks what is bound to the surface.", "molecules": ["SiCl₄, silicon tetrachloride"], "structure_from": "r²SCAN+rVV10 in our DFT code relaxed it, after a search with a learned potential. In that functional the step's energy is -3.55 eV, where a negative one is downhill. That doesn't show that the step occurs, and the product may have lower forms.", "series": ["Core levels after a step on several surfaces: SiCl₄ dissociates at its bond to Cl, changing the surface", "Core levels after a step on bare W(110): MCl₄ dissociates at its bond to Cl, changing the central atom M", "Core levels after a step on bare W(110): SiL₄ dissociates at its bond to L, changing the ligand L", "Core levels after a step on bare W(110): a precursor of Si dissociates at its bond to Cl, changing the rest of the precursor"], "slab": "The slab was cut from the bulk crystal, with 4 atomic layers. The lowest 2 are held at the bulk's places. Here its cell has 64 W, Si and 4 Cl in all, on 1.13 nm², which makes 0.88 of the added species per nm².", "definition": "A binding energy is the energy that takes one electron out of that atom's core shell, with the other electrons relaxed and the nuclei held, as in the main line of an X-ray photoelectron spectrum (XPS). It counts from the Fermi level. For a shift from a gas, the clean face's work function is added. A shift is this line less the other, so that a positive one is a higher binding energy. Its initial-state part is the change in the depth of the shell's Kohn–Sham level without a hole, and its final-state part is the rest, which is negative where the hole is better screened. Satellites, multiplets and vibrations are left out.", "method": "Plane-wave PAW DFT in VASP 6.6.1, in r²SCAN, RPBE and PBEsol, all on that one structure, with a cutoff of 450 eV, real-space projectors, Gaussian smearing of 0.15 eV, a Γ-centred 3×3 mesh, and the Coulomb kernel cut off across the vacuum. The PAW files are W_sv_GW, Si_GW and Cl_GW. Each energy is the difference of two self-consistent total energies, with and without the hole (ΔSCF). The hole is spherical and has no spin, and the rest of the core is frozen. The runs have no spin. The electron goes to the Fermi level. Our own classical correction, for a charge and its mirror image with the calculated dipole, takes out the repulsion of the hole's periodic images. Charges are Bader's, from critic2, and count the hole's own. They're only a rough guide to a shift, since a hole makes its atom's basin swell, and the border between two atoms of one element moves easily. So a species' gain of Bader electrons overstates what the hole draws from the slab, most of all where its atom is bonded to the surface. A bond here is a distance within about 0.4 Å of the sum of two covalent radii.", "scale": "The calculation gives only differences, so each functional is made to match one measured line of each element, which no shift depends on: Si 2p3/2 at 107.1 eV in SiH4 gas (our estimate from the 107.3 eV that Ozaki et al., 2016 give for Si 2p, which we take for the doublet's centre); Cl 2p3/2 at 207.39 eV in HCl gas (as given by Beach, 1985); W 4f7/2 at 31.4 eV from the Fermi level in tungsten (as given by the X-Ray Data Booklet).", "known_errors": "Our lab check was on faces of metals, clean and with atoms or small molecules. r²SCAN missed 19 measured shifts of the substrate's own top atoms by 0.07 eV on average, or 20% of their mean size (RPBE by 0.06 eV and PBEsol by 0.06 eV), and by 0.1 at most, and had the right sign in 15 of the 15 of 0.2 eV or more. It missed 34 binding energies by 0.20 eV on average, or 0.05% (RPBE by 0.26 eV and PBEsol by 0.27 eV), and by 0.7 at most. In a change of those from one species or surface to another it missed by 0.29 eV, or 23% of the changes' mean size. That met our own marks. It had no case like this one, with such a species on this sort of substrate, so these values' errors may be larger. On the molecules by which we chose the PAW files, r²SCAN's shifts differed on average from those of all-electron PySCF, whose whole core relaxes, by 0.18 eV for Si (7%; 6 molecules; 0.11 eV in the final-state part alone), 0.09 eV for Cl (3%; 7 molecules; 0.03 eV in the final-state part alone) and 0.07 eV for W (1%; 4 molecules; 0.03 eV in the final-state part alone). In tests on Al, Cu or Ru, a line moved by 0.02 eV on average and 0.07 at most with the holes twice as far apart, at the same coverage (6 holes, in PBEsol); by 0.01 eV on average and 0.02 at most with a finer k-mesh (6 holes, in PBEsol); by 0.04 eV on average and 0.14 at most with a cutoff of 600 eV and exact projectors (6 holes, in r²SCAN). At the top of a tall species the holes' distance moved one by 0.11 eV. No thicker slab of a metal was tested. No shift of a surface species from a free molecule was checked against measurements, and such a one also has the error of the face's vacuum level. The lines are for this coverage, and include the field of the species in the other cells. In three PBEsol tests outside metals, a quarter of the coverage moved a line by 0.14 to 0.37 eV, or 14 to 27% of the species' change to the vacuum level. A line also depends on its structure: bonds 0.02 Å shorter moved one molecule's Hf 4f by 0.22 eV.", "doubts_on_the_structure": ["Each line's atom is described by its bonds in the structure that was used."], "substrate": {"about": "Its own lines are of a hole in a supercell of 64 atoms of the bulk crystal, at the slab's calculated lattice. The scales' crystals have lattices of their own, so even a pure metal's line can differ a little from the one that sets its scale.", "binding_energy_eV": {"W 4f7/2": {"r²SCAN": 31.39, "RPBE": 31.39, "PBEsol": 31.39}}, "clean_face's_work_function_eV": {"r²SCAN": 4.92, "RPBE": 4.68, "PBEsol": 4.92}, "work_function_with_the_species_in_r²SCAN_eV": 4.87}, "lines": [{"line": "Si 2p3/2", "atom": "Si1", "which_is": "Si in Cl3Si, bonded to 3 Cl, and to 3 W of the surface", "atoms_like_it_with_itself": 1, "bond_lengths_ang": {"Cl": [2.07, 2.19, 2.2], "surface W": [2.43, 3.03, 3.04]}, "height_over_the_clean_face's_outermost_heavy_atom_ang": 2.3, "binding_energy_eV": {"r²SCAN": 101.31, "RPBE": 101.25, "PBEsol": 101.29}, "shifts": [{"from": "free SiCl4's Si bonded to 4 Cl", "eV": {"r²SCAN": -3.97, "RPBE": -3.98, "PBEsol": -3.77}, "initial-state_part_in_r²SCAN_eV": -1.02, "final-state_part_in_r²SCAN_eV": -2.95}], "in_r²SCAN": {"bader_charge_without_and_with_the_hole_e": [1.58, 0.89], "species'_gain_of_bader_electrons_with_the_hole": 1.03, "correction_for_the_hole's_images_already_included_eV": 0.0}}, {"line": "Cl 2p3/2", "atom": "Cl2", "which_is": "Cl, bonded to 3 W of the surface", "atoms_like_it_with_itself": 1, "bond_lengths_ang": {"surface W": [2.49, 2.58, 2.58]}, "height_over_the_clean_face's_outermost_heavy_atom_ang": 1.9, "binding_energy_eV": {"r²SCAN": 199.53, "RPBE": 199.58, "PBEsol": 199.61}, "shifts": [{"from": "free SiCl4's Cl bonded to Si", "eV": {"r²SCAN": -2.27, "RPBE": -2.34, "PBEsol": -2.17}, "initial-state_part_in_r²SCAN_eV": 1.04, "final-state_part_in_r²SCAN_eV": -3.31}], "in_r²SCAN": {"bader_charge_without_and_with_the_hole_e": [-0.63, -0.12], "species'_gain_of_bader_electrons_with_the_hole": 0.54, "correction_for_the_hole's_images_already_included_eV": 0.0}}, {"line": "Cl 2p3/2", "atom": "Cl3", "which_is": "Cl in Cl3Si, bonded to Si, and to W of the surface", "atoms_like_it_with_itself": 2, "bond_lengths_ang": {"Si": [2.2], "surface W": [2.58]}, "height_over_the_clean_face's_outermost_heavy_atom_ang": 2.7, "binding_energy_eV": {"r²SCAN": 199.28, "RPBE": 199.3, "PBEsol": 199.31}, "shifts": [{"from": "free SiCl4's Cl bonded to Si", "eV": {"r²SCAN": -2.52, "RPBE": -2.62, "PBEsol": -2.47}, "initial-state_part_in_r²SCAN_eV": 0.41, "final-state_part_in_r²SCAN_eV": -2.93}], "in_r²SCAN": {"bader_charge_without_and_with_the_hole_e": [-0.72, -0.11], "species'_gain_of_bader_electrons_with_the_hole": 0.61, "correction_for_the_hole's_images_already_included_eV": -0.01}}, {"line": "Cl 2p3/2", "atom": "Cl4", "which_is": "Cl in Cl3Si, bonded to Si", "atoms_like_it_with_itself": 1, "bond_lengths_ang": {"Si": [2.07]}, "height_over_the_clean_face's_outermost_heavy_atom_ang": 4.0, "doubt": "The hole draws much of an electron from the slab, although it lies over 4 Å above the surface. That state may be weak in a spectrum, whose main line would then lie higher.", "binding_energy_eV": {"r²SCAN": 199.05, "RPBE": 199.06, "PBEsol": 199.04}, "shifts": [{"from": "free SiCl4's Cl bonded to Si", "eV": {"r²SCAN": -2.75, "RPBE": -2.86, "PBEsol": -2.74}, "initial-state_part_in_r²SCAN_eV": -0.36, "final-state_part_in_r²SCAN_eV": -2.39}], "in_r²SCAN": {"bader_charge_without_and_with_the_hole_e": [-0.74, -0.06], "species'_gain_of_bader_electrons_with_the_hole": 0.7, "correction_for_the_hole's_images_already_included_eV": -0.08}}, {"line": "W 4f7/2", "atom": "W5", "which_is": "surface W bonded to 10 W, and to Cl and Si of the species", "atoms_like_it_with_itself": 2, "bond_lengths_ang": {"W": "2.69 to 3.22", "species Cl": [2.62], "species Si": [3.04]}, "height_over_the_clean_face's_outermost_heavy_atom_ang": 0.1, "binding_energy_eV": {"r²SCAN": 31.31, "RPBE": 31.31, "PBEsol": 31.32}, "shifts": [{"from": "the substrate's own line", "eV": {"r²SCAN": -0.08, "RPBE": -0.08, "PBEsol": -0.07}, "initial-state_part_in_r²SCAN_eV": 0.08, "final-state_part_in_r²SCAN_eV": -0.16}], "in_r²SCAN": {"bader_charge_without_and_with_the_hole_e": [0.17, -0.41], "range_of_the_like_atoms'_initial-state_shifts_from_this_one_eV": [0.0, 0.05], "correction_for_the_hole's_images_already_included_eV": 0.0}}, {"line": "W 4f7/2", "atom": "W6", "which_is": "surface W bonded to 10 W, and to Si of the species", "atoms_like_it_with_itself": 1, "bond_lengths_ang": {"W": "2.70 to 3.20", "species Si": [2.43]}, "height_over_the_clean_face's_outermost_heavy_atom_ang": 0.0, "binding_energy_eV": {"r²SCAN": 30.86, "RPBE": 30.9, "PBEsol": 30.91}, "shifts": [{"from": "the substrate's own line", "eV": {"r²SCAN": -0.53, "RPBE": -0.49, "PBEsol": -0.48}, "initial-state_part_in_r²SCAN_eV": -0.46, "final-state_part_in_r²SCAN_eV": -0.07}], "in_r²SCAN": {"bader_charge_without_and_with_the_hole_e": [-0.01, -0.67], "correction_for_the_hole's_images_already_included_eV": 0.0}}, {"line": "W 4f7/2", "atom": "W7", "which_is": "surface W bonded to 10 W, and to Cl of the species", "atoms_like_it_with_itself": 3, "bond_lengths_ang": {"W": "2.69 to 3.19", "species Cl": [2.58]}, "height_over_the_clean_face's_outermost_heavy_atom_ang": 0.0, "binding_energy_eV": {"r²SCAN": 31.25, "RPBE": 31.26, "PBEsol": 31.26}, "shifts": [{"from": "the substrate's own line", "eV": {"r²SCAN": -0.14, "RPBE": -0.14, "PBEsol": -0.13}, "initial-state_part_in_r²SCAN_eV": 0.05, "final-state_part_in_r²SCAN_eV": -0.19}], "in_r²SCAN": {"bader_charge_without_and_with_the_hole_e": [0.1, -0.45], "range_of_the_like_atoms'_initial-state_shifts_from_this_one_eV": [-0.06, 0.02], "correction_for_the_hole's_images_already_included_eV": 0.0}}], "agreement_of_the_functionals": {"shifts_whose_sign_they_agree_on": 6, "shifts_whose_sign_they_disagree_on": 0, "other_shifts_within_0.1_eV_of_zero_in_one_or_more": 1, "their_mean_span": "0.10 eV, or 6% of the shifts' mean size"}, "clean_face's_top_atoms'_binding_energies_in_r²SCAN_eV": ["W bonded to 10 W, 0.0 Å deep: 31.16", "W bonded to 14 W, 2.2 Å deep: 31.40"], "structure": {"about": "In Å, with z along the outward normal. The atoms with lines are numbered, and the rest of the species and the slab's nearest atoms follow.", "cell_ang": [[10.951, 0.0, 0.0], [-3.65, 10.325, 0.0], [0.0, 0.0, 21.0]], "atoms": ["Si1 0.00 0.00 0.00", "Cl2 -3.80 -1.20 -0.35", "Cl3 0.30 -2.15 0.40", "Cl4 -0.93 0.55 1.76", "W5 2.04 0.53 -2.20", "W6 -0.73 0.52 -2.26", "W7 -5.32 -2.06 -2.24", "Cl 2.07 0.57 0.42", "W -2.53 -2.12 -2.28", "W 0.17 -2.10 -2.18", "W -3.48 0.54 -2.23", "W -8.01 -2.07 -2.30", "W 4.73 0.55 -2.29", "W 0.20 1.81 -4.45", "W -4.38 -0.78 -4.43", "W -1.65 -0.80 -4.44", "W -6.22 -3.36 -4.45", "W -1.65 3.08 -2.27", "W 2.93 1.80 -4.44", "W 1.08 -0.78 -4.43", "W 1.08 3.12 -2.30", "W -4.38 -4.66 -2.28", "W -2.55 1.80 -4.44", "W -7.13 -0.78 -4.43", "W -3.48 -3.36 -4.43", "W -7.12 -4.65 -2.28", "W 3.85 3.11 -2.28"]}, "run_times": ["the ground state of a slab in VASP, in PBEsol and then RPBE and then r²SCAN (69 atoms): 3,292 s on 16 vCPUs (AMD EPYC).", "a core hole of a slab in VASP, in PBEsol and then RPBE and then r²SCAN, 7 runs (69 atoms): 4,148 to 9,211 s each on 16 vCPUs (AMD EPYC, Intel Xeon)."]}